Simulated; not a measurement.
{"formula": "CaNi2O4", "space_group": "P-1", "property": "effective masses", "method": {"name": "r²SCAN+U without spin–orbit coupling or phonons, as the bare bands' conductivity masses, averaged over each edge's carriers at 300 K", "program": "The DFT code and BoltzTraP2 26.3.1", "known_error": "We have no test on magnets, whose masses depend strongly on the functional and the U."}, "notes": ["A carrier's mass is the harmonic mean over directions.", "The distance to the next band is the least at one k-point, among the states within 0.1 eV of the edge.", "The moments are held in their order, which a real crystal may have lost at 300 K. Another order, even of nearly the same energy, can halve or double a heavy mass.", "These masses can depend strongly on the U, and with the same U two codes differed by a quarter in one of our tests. Real carriers in such a crystal may hop as small polarons, which are left out.", "The remaining notes are on the crystal's structure and ground state.", "In our tests on oxides, the gap in r²SCAN with a U missed measured ones by 0.5 eV on average, and was about as often too wide as too narrow.", "r²SCAN+U can choose the wrong magnetic order, or give one to a crystal that really has none.", "With a U, an order of the d orbitals can distort a crystal far more than it really does."], "caution": "Some of these results are doubtful; see the notes after them.", "structure": {"cell": {"a": 3.089, "b": 4.858, "c": 5.517, "alpha": 97.78, "beta": 103.22, "gamma": 94.36}, "sites": [["Ca", "1a", 0, 0, 0], ["Ni", "2i", 0.2543, 0.7446, 0.4971], ["O", "2i", 0.1281, 0.3865, 0.3118], ["O", "2i", 0.3793, 0.0999, 0.7013]], "relaxed_in": "r²SCAN+U (U = 2.4 eV on Ni)", "starting_structure": "a calculated one from the Alexandria database"}, "values": {"electron_mass_mₑ": 1.6, "electron_masses_by_direction_mₑ": {"at 3° from [110]": 0.68, "at 17° from [1−1−1]": 2.4, "at 33° from [1−11]": 26}, "electron_density_of_states_mass_mₑ": 4.5, "effective_density_of_conduction_states_at_300_K_per_cm3": 2.4e+20, "distance_to_the_next_conduction_band_of_its_spin_eV": 0.08, "hole_mass_mₑ": 2.2, "hole_masses_by_direction_mₑ": {"at 25° from [1−10]": 1.2, "at 2° from [110]": 2.5, "at 4° from the normal to the ab plane": 12}, "hole_density_of_states_mass_mₑ": 4.1, "effective_density_of_valence_states_at_300_K_per_cm3": 2.1e+20, "distance_to_the_next_valence_band_of_its_spin_eV": 0.03}, "ground_state": {"method": "r²SCAN+U", "program": "dft", "energy_above_hull_meV_per_atom": 52, "magnetic_order": "antiferromagnetic"}, "notes_on_the_results": {"notes": ["The gap of these bands, 0.84 eV, is well under HSE06's, 2.35, but HSE06 can overstate the gaps of such compounds, so either may be the nearer.", "The magnetic cell is twice as large as the crystal's primitive cell. That folds the bands, so the next band can be the same one, brought from another wavevector.", "The remaining notes are on the crystal's structure and ground state.", "The crystal's relaxation began in space group C2/m with 7 atoms in the primitive cell, and didn't keep that symmetry.", "Another structure of this formula, one from the Materials Project in space group Pnma, lies 42 meV per atom below the crystal."]}, "run_times": {"this_property": ["r²SCAN+U single point with band energies, 6 runs (14 atoms, 576 k-points, spin-polarised): from 34 s (bands at 2 k-points) to 57 s (bands at 320 k-points) on 16 vCPUs (AMD EPYC), summing to 4.6 min.", "BoltzTraP2, band interpolation and Boltzmann transport (14 atoms, 8 bands, 709 irreducible k-points): 20 s on 4 vCPUs (AMD EPYC).", "Together these used 75 vCPU-minutes."]}}